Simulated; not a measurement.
{"material": "a (001) superlattice of perovskite SrTiO₃ and SrZrO₃, with 1 and 3 planes of cations in turn, stress-free", "wanted": "its permittivity, soft modes and gap, as a capacitor's dielectric", "series": ["a (001) superlattice of perovskite SrTiO₃ and another oxide, with 1 and 3 planes of cations in turn, stress-free: that oxide changes", "a (001) superlattice of perovskite SrTiO₃ and SrZrO₃, stress-free: the number of planes of each changes", "a (hkl) superlattice of perovskite SrTiO₃ and SrZrO₃, with 1 and 3 planes of cations in turn, stress-free: the layers' plane changes"], "method": "Plane-wave PAW DFT in VASP 6.6.1 (a patched build, r10), at 0 K and without spin, in a neutral periodic cell, Sr₁₆Ti₄Zr₁₂O₄₈. It has a cutoff of 600 eV, mostly the GW potentials, a correction for Pulay stress, and 4 k-points, moved a quarter of a step off Γ. The learned potential PET-MAD searched for distortions from 34 shaken starts, and PBEsol relaxed its lowest 3 minima and went on from the lowest. Each functional relaxed the atoms and the lattice itself, and went on downhill wherever a vibration at Γ was unstable, alone or with a strain, whose stiffness was taken from the learned potential. So only distortions with this cell's period were tried. Force constants are by central differences: along all 237 directions in PBEsol, and along the soft and polar ones (36 in r²SCAN+rVV10 and 36 in the LDA) in the others, with PBEsol's between the rest. Optical permittivities and Born charges are by perturbation theory, which VASP doesn't have for meta-GGAs. So each permittivity that is labelled r²SCAN+rVV10 has that functional's structure and forces, but PBEsol's optical part and Born charges on that structure. For fields of 1 MV/cm, the atoms are relaxed at fixed strain under the field's forces on their zero-field Born charges, with the symmetry that the field leaves. Gaps are on a finer mesh through Γ. A hybrid's is for the r²SCAN+rVV10 structure, as PBEsol's gap there plus the hybrid's change from it on a coarse mesh. The dielectric-dependent hybrid is PBE0 with its share of exact exchange set to 1 over PBEsol's mean optical permittivity there.", "definitions": "Permittivities are relative and at fixed strain, for one domain with classical ions at 0 K, and have no part from moving walls, hopping defects or carriers. a, b and c are the conventional axes of the ideal perovskite structure, as this cell deforms them. Where it shears them, values along a, b and c are along the three perpendicular directions that lie nearest to them. A mean is a third of the trace. A numerical range is for every force constant being 0.1 eV/Å² stiffer or softer, and a permittivity is given as over a value where a direction that carries a dipole is too flat to resolve. The permittivity between two fields is the change in electric displacement over the change in field, each applied to the relaxed cell. An axis's soft mode is the lowest transverse vibration that gives at least a tenth of the ions' permittivity along it, or else the one that gives most. Where several give about a tenth, a slight change in the forces can change which that is. A negative frequency is an imaginary one. A polar distortion is one that allows a polarisation which the ions on their ideal sites wouldn't, and may be only a dopant's off-centring. Shifts are from the nearest ideal sites, less the anions' mean shift. Their polarisation has no part from the electrons, and includes that of the atoms that move around a dopant or vacancy, which isn't ferroelectricity. Space groups hold within 0.012 Å, and coordinations are Hoppe's effective ones. A cell's framework is the bonds of the cations on Ti's sites, up to 1.3 times each one's mean length. The cell counts as its phase while it keeps most of the ideal framework's bonds, gains few others, and keeps roughly its shape, so it may be tilted, distorted, or rebuilt around a dopant.", "known_errors": ["Against measurements, where the first method is judged by marks that were set beforehand. In these checks alone, a cell with any polar distortion counts as having a 1/ε of 0, since none of the measured crystals is ferroelectric.", "1/ε of zirconates, hafnates, scandates and like perovskites at room temperature, in r²SCAN+rVV10, PBEsol and the LDA: 22 values are off by a mean 10%, 13% and 11%, or with signs −2.5%, −8% and −2.3% (mark 20%). That passes.", "1/ε between undoped oxides or their axes, in r²SCAN+rVV10, PBEsol and the LDA: 20 changes are off by 23%, 24% and 26% of their mean size (mark 50%); the sign is right in 20, 20 and 20 of 20 (mark 80%). That passes. Scored again afterwards, with each polar cell's own permittivity: 20 changes are off by 24%, 26% and 26% of their mean size; the sign is right in 20, 19 and 20 of 20.", "The permittivity in a field has no check against measurements for such oxides.", "Undoped oxides' soft modes at room temperature, in r²SCAN+rVV10, PBEsol and the LDA: 11 values are off by a mean 17%, 27% and 15%, or with signs −14%, −27% and −9% (mark 15%). That misses.", "Undoped oxides' lattice constants at room temperature, in r²SCAN+rVV10, PBEsol and the LDA: 12 values are off by a mean 0.2%, 0.3% and 1.2%, or with signs −0.2%, −0.3% and −1.2% (mark 0.5%). That passes.", "Undoped oxides' optical permittivity, which for the first method is PBEsol's on its structure, in r²SCAN+rVV10, PBEsol and the LDA: 7 values are off by a mean 15%, 16% and 15%, or with signs 15%, 16% and 15% (mark 10%). That misses.", "Undoped oxides' gaps, mostly optical ones, in HSE06, the dielectric-dependent hybrid, r²SCAN+rVV10, PBEsol and the LDA: 18 values are off by a mean 8%, 6%, 29%, 42% and 40%, or with signs −2.6%, 3.0%, −29%, −42% and −40% (mark 10%); 11 changes are off by 38%, 20%, 38%, 48% and 43% of their mean size (mark 50%); the sign is right in 10, 11, 10, 9 and 10 of 11 (mark 80%). That passes.", "No superlattice has a check against measurements.", "Undoped SrTiO₃ is slightly ferroelectric here in r²SCAN+rVV10 and PBEsol, but not in the LDA, so a change that undoes this can raise its permittivity. The real crystal isn't polar even when cold, because of its ions' quantum motion, which is left out here.", "A ferroelectric cell's permittivity is that of one frozen domain. So a dopant or strain that makes it more polar can lower it here, and yet raise it at room temperature, by bringing the Curie point nearer. No such permittivity has a check against measurements.", "A finer k-mesh moved a soft mode's force constant by up to 0.1 eV/Å² in rutile, anatase and SrTiO₃, which is about 3% of a permittivity of 100, and 30% of one of 1,000. Equivalent axes can differ by as much. Four cases were repeated whole on finer meshes, which moved their gaps by under 1%.", "In the first 63 repeats in Quantum ESPRESSO, with other potentials, PBEsol's 1/ε differed by a median 3%. Soft crystals differed more: KTaO₃'s permittivity was about 330 here and 2,500 there, and BaO's 109 and 75.", "The learned potential slightly favours polar forms. Of the first 135 cells that were searched again from another seed, two ended lower, by 1 and 4 meV per formula unit. "], "doubts": ["Some of these results are doubtful; see the notes after them."], "static_permittivity_normal_to_the_layers": {"r²SCAN+rVV10": 42.2, "PBEsol": 51.2, "LDA": 45.9}, "static_permittivity_along_a_b_c": {"r²SCAN+rVV10": [34.7, 34.7, 42.2], "PBEsol": [39.3, 39.3, 51.2], "LDA": [36.2, 36.2, 45.9]}, "mean_static_permittivity": {"r²SCAN+rVV10": 37.2, "PBEsol": 43.3, "LDA": 39.4}, "principal_static_permittivities": {"r²SCAN+rVV10": [33.0, 33.2, 45.4], "PBEsol": [36.0, 36.5, 57.3], "LDA": [33.5, 33.8, 51.0]}, "optical_permittivity_along_a_b_c": {"PBEsol on the r²SCAN+rVV10 structure": [4.8, 4.8, 4.89], "PBEsol": [4.79, 4.79, 4.88], "LDA": [4.82, 4.82, 4.9]}, "normal to the layers": {"static_permittivity's_numerical_range": {"r²SCAN+rVV10": [40.6, 44.1], "PBEsol": [48.3, 54.8], "LDA": [43.5, 48.8]}, "permittivity_between_fields_of_±1_MV_per_cm": {"r²SCAN+rVV10": 42.0, "PBEsol": 50.7, "LDA": 46.0}, "polarisation_gained_in_each_field_uC_per_cm2": {"r²SCAN+rVV10": [3.63, 3.63], "PBEsol": [4.38, 4.43], "LDA": [3.97, 4.01]}, "energy_stored_in_each_field_J_per_cm3": {"r²SCAN+rVV10": [1.8, 1.8], "PBEsol": [2.17, 2.21], "LDA": [1.98, 2.01]}}, "soft_mode_along_a_b_c_per_cm": {"r²SCAN+rVV10": [96, 96, 96], "PBEsol": [141, 141, 57], "LDA": [150, 150, 87]}, "its_share_of_the_ions'_permittivity": {"r²SCAN+rVV10": [0.09, 0.09, 0.12], "PBEsol": [0.06, 0.06, 0.12], "LDA": [0.06, 0.06, 0.11]}, "the_cell's_lowest_and_highest_optical_vibration_per_cm": {"PBEsol": [52, 792]}, "gap_eV": {"r²SCAN+rVV10": 3.37, "PBEsol": 3.0, "LDA": 2.89, "HSE06": 4.54, "dielectric-dependent hybrid": 4.88}, "dielectric-dependent_hybrid's_share_of_exact_exchange": 0.207, "space_group": {"r²SCAN+rVV10": "Pc, with a polar distortion", "PBEsol": "Pc, with a polar distortion", "LDA": "Pc, with a polar distortion"}, "a_b_c_A": {"r²SCAN+rVV10": [4.067, 4.067, 4.044], "PBEsol": [4.06, 4.06, 4.03], "LDA": [4.02, 4.02, 4.0]}, "angles_deg": {"r²SCAN+rVV10": [90.1, 89.9, 90.1], "PBEsol": [90.1, 89.9, 90.2], "LDA": [90.1, 89.9, 90.1]}, "volume_per_formula_unit_A3": {"r²SCAN+rVV10": 66.89, "PBEsol": 66.43, "LDA": 64.64}, "mean_polar_shift_of_Ti_along_a_b_c_A": {"r²SCAN+rVV10": [0.153, -0.153, 0.003], "PBEsol": [0.156, -0.156, 0.004], "LDA": [0.148, -0.148, 0.005]}, "polarisation_of_the_ions'_shifts_by_formal_charges_uC_per_cm2": {"r²SCAN+rVV10": 7.3, "PBEsol": 7.6, "LDA": 6.9}, "mean_angle_at_the_anions_that_join_octahedra_deg": {"r²SCAN+rVV10": 158.4, "PBEsol": 157.7, "LDA": 157.2}, "what_explains_them_in_r²SCAN+rVV10": {"by_element": {"Sr": {"mean_bond_A": 2.694, "shortest_bond_A": 2.488, "coordination": 8.5, "largest_shift_A": 0.23, "mean_PBEsol_born_charge_along_a_b_c_e": [2.51, 2.51, 2.53]}, "Ti": {"mean_bond_A": 1.918, "shortest_bond_A": 1.85, "coordination": 4.8, "largest_shift_A": 0.22, "mean_PBEsol_born_charge_along_a_b_c_e": [5.36, 5.36, 5.65]}, "Zr": {"mean_bond_A": 2.088, "shortest_bond_A": 2.062, "coordination": 6.0, "largest_shift_A": 0.1, "mean_PBEsol_born_charge_along_a_b_c_e": [5.96, 5.96, 6.15]}, "O": {"largest_shift_A": 0.54, "mean_PBEsol_born_charge_along_a_b_c_e": [-2.78, -2.78, -2.85]}}, "framework's_bonds": {"ideal": 96, "lost": 0, "new": 0}, "valence_edge": {"over_the_mean_potential_at_the_oxygen_cores_eV": 121.69, "elements'_shares": {"O": 0.97}}, "conduction_edge": {"over_the_mean_potential_at_the_oxygen_cores_eV": 125.06, "elements'_shares": {"Ti": 0.84, "O": 0.12}}}, "changes": {"from": "perovskite SrTiO₃, stress-free", "1000 over the mean static permittivity": {"r²SCAN+rVV10": 25.4, "PBEsol": 20.0, "LDA": 23.9, "methods_agree_on_the_sign": "yes"}, "the gap, in eV": {"r²SCAN+rVV10": 0.99, "PBEsol": 0.88, "LDA": 0.91, "HSE06": 1.05, "dielectric-dependent hybrid": 1.46, "methods_agree_on_the_sign": "yes"}}, "a_further_search": "A search three times as long as the first, from another seed, ended no more than 0.5 meV per formula unit lower in PBEsol.", "r²SCAN+rVV10_structure": {"cell_A": [[8.134, -0.008, 0.007], [-0.008, 8.134, -0.007], [0.014, -0.014, 16.175]], "fractional_positions": {"Sr": "0.0147 0.9887 0.0095; 0.0113 0.9871 0.2404; 0.9809 0.0151 0.4970; 0.9975 0.9992 0.7533; 0.0113 0.4853 0.0095; 0.0129 0.4887 0.2404; 0.9849 0.5191 0.4970; 0.0008 0.5025 0.7533; 0.5113 0.9853 0.0095; 0.5129 0.9887 0.2404; 0.4849 0.0191 0.4970; 0.5008 0.0025 0.7533; 0.5147 0.4887 0.0095; 0.5113 0.4871 0.2404; 0.4809 0.5151 0.4970; 0.4975 0.4992 0.7533", "Ti": "0.2677 0.2334 0.1252; 0.2666 0.7323 0.1252; 0.7666 0.2323 0.1252; 0.7677 0.7334 0.1252", "Zr": "0.2469 0.2507 0.3697; 0.2447 0.2534 0.6247; 0.2525 0.2485 0.8805; 0.2493 0.7531 0.3697; 0.2466 0.7553 0.6247; 0.2515 0.7475 0.8805; 0.7493 0.2531 0.3697; 0.7466 0.2553 0.6247; 0.7515 0.2475 0.8805; 0.7469 0.7507 0.3697; 0.7447 0.7534 0.6247; 0.7525 0.7485 0.8805", "O": "0.2164 0.2338 0.0086; 0.9927 0.2468 0.1369; 0.2532 0.0073 0.1369; 0.2674 0.2863 0.2416; 0.9984 0.2017 0.3536; 0.2983 0.0016 0.3536; 0.2242 0.2111 0.4970; 0.9973 0.2065 0.6404; 0.2935 0.0027 0.6404; 0.2770 0.2803 0.7527; 0.0005 0.2979 0.8678; 0.2021 0.9995 0.8678; 0.2662 0.7836 0.0086; 0.9934 0.7474 0.1131; 0.2526 0.5066 0.1131; 0.2137 0.7326 0.2416; 0.9985 0.7977 0.3854; 0.2023 0.5015 0.3854; 0.2889 0.7758 0.4970; 0.9975 0.7976 0.6087; 0.2024 0.5025 0.6087; 0.2197 0.7230 0.7527; 0.0004 0.6969 0.8939; 0.3031 0.4996 0.8939; 0.7662 0.2836 0.0086; 0.4934 0.2474 0.1131; 0.7526 0.0066 0.1131; 0.7137 0.2326 0.2416; 0.4985 0.2977 0.3854; 0.7023 0.0015 0.3854; 0.7889 0.2758 0.4970; 0.4975 0.2976 0.6087; 0.7024 0.0025 0.6087; 0.7197 0.2230 0.7527; 0.5004 0.1969 0.8939; 0.8031 0.9996 0.8939; 0.7164 0.7338 0.0086; 0.4927 0.7468 0.1369; 0.7532 0.5073 0.1369; 0.7674 0.7863 0.2416; 0.4984 0.7017 0.3536; 0.7983 0.5016 0.3536; 0.7242 0.7111 0.4970; 0.4973 0.7065 0.6404; 0.7935 0.5027 0.6404; 0.7770 0.7803 0.7527; 0.5005 0.7979 0.8678; 0.7021 0.4995 0.8678"}}, "notes_on_the_results": {"doubts": ["In r²SCAN+rVV10, PBEsol and the LDA the cell is polar, so its permittivity may be a frozen ferroelectric's, and far from that at room temperature."]}, "run_times": ["a search with the learned potential PET-MAD, 4 runs (20 to 80 atoms): 70 to 1,353 s each on 16 vCPUs (AMD EPYC, Intel Xeon).", "PBEsol relaxation in VASP, 10 runs (80 atoms): 1,129 to 2,074 s each on 32 vCPUs (AMD EPYC, Intel Xeon).", "PBEsol forces on displaced atoms in VASP, 16 runs (80 atoms): 2,539 to 7,387 s each on 32 vCPUs (AMD EPYC, Intel Xeon).", "r²SCAN+rVV10 relaxation in VASP, 2 runs (80 atoms): 2,712 to 3,116 s each on 32 vCPUs (AMD EPYC).", "PBEsol permittivity and Born charges by perturbation theory in VASP, 2 runs (80 atoms): 7,930 to 11,172 s each on 32 vCPUs (AMD EPYC).", "r²SCAN+rVV10 forces on displaced atoms in VASP, 17 runs (80 atoms): 1,318 to 1,910 s each on 32 vCPUs (AMD EPYC, Intel Xeon).", "r²SCAN+rVV10 relaxation under constant forces in VASP, 2 runs (80 atoms): 3,054 to 3,924 s each on 32 vCPUs (AMD EPYC).", "r²SCAN+rVV10 levels on a fine mesh in VASP (80 atoms): 3,923 s on 32 vCPUs (Intel Xeon).", "PBEsol relaxation under constant forces in VASP, 2 runs (80 atoms): 1,216 to 1,365 s each on 32 vCPUs (AMD EPYC).", "PBEsol levels on a fine mesh in VASP, 2 runs (80 atoms): 1,870 to 2,433 s each on 32 vCPUs (AMD EPYC, Intel Xeon).", "LDA relaxation in VASP, 2 runs (80 atoms): 897 to 1,488 s each on 32 vCPUs (AMD EPYC, Intel Xeon).", "LDA forces on displaced atoms in VASP, 6 runs (80 atoms): 918 to 3,345 s each on 32 vCPUs (AMD EPYC, Intel Xeon).", "LDA permittivity and Born charges by perturbation theory in VASP (80 atoms): 9,223 s on 32 vCPUs (Intel Xeon).", "LDA relaxation under constant forces in VASP, 2 runs (80 atoms): 1,225 to 1,511 s each on 32 vCPUs (AMD EPYC, Intel Xeon).", "LDA levels on a fine mesh in VASP (80 atoms): 2,605 s on 32 vCPUs (AMD EPYC).", "HSE06 single point in VASP, 3 runs (20 to 80 atoms): 371 to 4,475 s each on 32 vCPUs (AMD EPYC, Intel Xeon).", "dielectric-dependent hybrid single point in VASP (80 atoms): 6,283 s on 32 vCPUs (AMD EPYC).", "PBEsol relaxation in VASP, 4 runs (20 atoms): 110 to 316 s each on 16 vCPUs (AMD EPYC).", "PBEsol forces on displaced atoms in VASP, 4 runs (20 atoms): 511 to 1,289 s each on 16 vCPUs (AMD EPYC, Intel Xeon).", "r²SCAN+rVV10 relaxation in VASP, 3 runs (20 atoms): 293 to 1,237 s each on 16 vCPUs (AMD EPYC).", "PBEsol permittivity and Born charges by perturbation theory in VASP, 2 runs (20 atoms): 721 to 1,308 s each on 16 vCPUs (AMD EPYC).", "r²SCAN+rVV10 forces on displaced atoms in VASP, 5 runs (20 atoms): 593 to 840 s each on 16 vCPUs (AMD EPYC, Intel Xeon).", "LDA relaxation in VASP, 2 runs (20 atoms): 265 to 856 s each on 16 vCPUs (AMD EPYC).", "LDA forces on displaced atoms in VASP, 4 runs (20 atoms): 135 to 689 s each on 16 vCPUs (AMD EPYC).", "PBEsol levels on a fine mesh in VASP, 2 runs (20 atoms): 176 to 223 s each on 16 vCPUs (AMD EPYC)."]}